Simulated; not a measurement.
{"formula": "K2NiO2", "space_group": "I4/mmm", "property": "surface energy and band edges", "of": {"face": "(0 0 1)", "termination": "K, with O at 0.32 Å beneath it as cut"}, "method": {"name": "r²SCAN+U (U = 2.4 eV on Ni) on a slab, with HSE06 for the band edges that are marked so", "program": "dft", "known_error": "Magnets with a gap are untested, and on ten faces of other crystals ionisation energies were on average 0.8 eV too low in r²SCAN and 0.4 eV off in HSE06, and up to 1.7 and 1.1 too low. No slab in those tests had a U."}, "notes": ["The slab was started in the crystal's magnetic order, and no other was tried at the face.", "The moments are sizes, for each element's outermost atoms, however deep those lie. Each is within a sphere whose radius is about 0.4 of its atom's shortest bond, so a change in that bond at the face changes the value by that alone.", "The cut breaks 13.1 K–O (2.71 Å) bonds per nm², for the two new faces together.", "With a U, the d or f electrons at a face may have several states, and no other was sought.", "The slab is bare and stoichiometric. A learned potential (PET-OMat) chose its cut and starting positions, from which r²SCAN+U relaxed it, with its middle held. A reconstruction may have been missed.", "The remaining notes are on the crystal's structure and ground state.", "In our tests on oxides, the gap in r²SCAN with a U missed measured ones by 0.5 eV on average, and was about as often too wide as too narrow.", "r²SCAN+U can choose the wrong magnetic order, or give one to a crystal that really has none."], "caution": "The crystal's structure or ground state is in some doubt; see the notes after the results.", "structure": {"cell": {"a": 3.913, "c": 12.846}, "sites": [["K", "4e", 0, 0, 0.3431], ["Ni", "2a", 0, 0, 0], ["O", "4e", 0, 0, 0.1321]], "relaxed_in": "r²SCAN+U (U = 2.4 eV on Ni)", "starting_structure": "a measured one from the Crystallography Open Database", "slab": {"atoms": 30, "thickness_A": 19.3, "surface_cell": {"a": 5.53, "b": 5.53, "gamma": 90.0}}}, "values": {"surface_energy_J_per_m2": 0.25, "ionisation_energy_eV": 3.74, "electron_affinity_eV": 1.11, "ionisation_energy_hse06_eV": 4.37, "electron_affinity_hse06_eV": 0.39, "gap_at_face_eV": 2.63, "tensile_surface_stress_averaged_over_directions_N_per_m": 0.7, "outer_atoms_move_out_from_slab_middle_A": {"K": 0.0}, "moment_within_spheres_of_topmost_atoms_μB": {"Ni": 1.36}, "their_moment_within_spheres_in_the_crystal_μB": {"Ni": 1.36}}, "ground_state": {"method": "r²SCAN+U", "program": "dft", "energy_above_hull_meV_per_atom": 0, "magnetic_order": "antiferromagnetic"}, "notes_on_the_results": {"notes": ["The remaining notes are on the crystal's structure and ground state.", "The lowest calculated mixture of competing phases rests on the fitted energy of Ni, with which that metal's compounds are usually off by 0.1 eV for each of its atoms, and seldom by over 0.3. Alloys and other metal-rich compounds of Ni are left out in r²SCAN+U, and one of them might lower the mixture."]}, "run_times": {"this_property": ["The learned potential PET-OMat, first guess at the structure, which DFT may not use (10 atoms): 9 s on 4 vCPUs (Intel Xeon).", "The learned potential PET-OMat, screening and relaxations of candidate slabs, 3 runs (at most 96 atoms): from 42 s (1 face) to 4.9 min (13 faces) on 16 vCPUs, summing to 7.3 min.", "r²SCAN+U relaxation in a fixed cell (20 atoms, 9 k-points, spin-polarised, cell with vacuum, 4 steps): 61 s on 4 vCPUs (Intel Xeon 6975P-C).", "r²SCAN+U relaxation in a fixed cell, 5 runs (9 k-points, spin-polarised, cell with vacuum): from 8 s (20 atoms, 5 steps) to 90 s (50 atoms, 5 steps) on 16 vCPUs, summing to 2.7 min.", "r²SCAN+U single point, 7 runs (spin-polarised): from 14 s (10 atoms, 4×4×4 k-mesh) to 53 s (20 atoms, 16 k-points, cell with vacuum) on 4 vCPUs (Intel Xeon), summing to 3.5 min.", "r²SCAN+U single point, 5 runs (spin-polarised, cell with vacuum): from 18 s (30 atoms, 4 k-points) to 52 s (50 atoms, 9 k-points) on 16 vCPUs, summing to 2.3 min.", "r²SCAN+U single point with band energies, 3 runs (spin-polarised, cell with vacuum): from 36 s (30 atoms, 16 k-points, bands at 26 k-points) to 3.1 min (50 atoms, 9 k-points, bands at 20 k-points) on 16 vCPUs, summing to 4.8 min.", "r²SCAN+U single point with band energies (10 atoms, 36 k-points, bands at 1 k-point, spin-polarised): 9 s on 4 vCPUs (Intel Xeon).", "HSE06 single point with band energies (10 atoms, 36 k-points, bands at 3 k-points, spin-polarised): 27 s on 16 vCPUs (AMD EPYC).", "HSE06 single point, 3 runs (spin-polarised, cell with vacuum): from 34 s (20 atoms, 9 k-points) to 2.1 min (30 atoms, 4 k-points) on 16 vCPUs, summing to 3.4 min.", "Together these used 5.9 vCPU-hours.", "These runs were for 3 cuts of its faces together."]}}